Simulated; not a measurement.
{"formula": "MgGa7", "space_group": "Fm-3m", "property": "plasma frequency and Fermi velocity", "method": {"name": "r²SCAN", "program": "The DFT code and BoltzTraP2 26.3.1", "known_error": "In our tests on 28 metals, its plasma frequencies missed the measured ones by 13% in the median and were mostly too high, most of all in the magnets Fe and FeSn, at 1.7 and 2.6 times the measured."}, "notes": ["BoltzTraP2 interpolated the bands from 2168 irreducible k-points. The sums over the Fermi surface are at 300 K, without spin–orbit coupling. The plasma frequency is Drude's, unscreened. All electrons are taken to have one mean free path λ, which isn't calculated. Correlations that make electrons heavier are left out."], "structure": {"cell": {"a": 8.303}, "sites": [["Mg", "4a", 0, 0, 0], ["Ga", "4b", 0.5, 0.5, 0.5], ["Ga", "24d", 0, 0.25, 0.25]], "relaxed_in": "r²SCAN", "starting_structure": "a calculated one from the Alexandria database"}, "values": {"plasma_frequency_eV": 9.71, "rms_fermi_velocity_1e5_m_per_s": 13.4, "resistivity_times_mean_free_path_1e-16_ohm_m2": 7.37}, "ground_state": {"method": "r²SCAN", "program": "dft", "energy_above_hull_meV_per_atom": 111, "magnetic_order": "none"}, "notes_on_the_results": {"notes": ["On their own k-mesh, these sums have 0.36 states per eV and atom at the Fermi level."]}, "run_times": {"this_property": ["r²SCAN single point with band energies, 3 runs (8 atoms, 7×7×7 k-mesh): from 7 s (bands at 29 k-points) to 13 s (bands at 145 k-points) on 4 vCPUs (AMD EPYC), summing to 28 s.", "r²SCAN single point with band energies, 8 runs (8 atoms, 7×7×7 k-mesh): from 7 s (bands at 320 k-points) to 23 s (bands at 2,168 k-points) on 16 vCPUs (AMD EPYC), summing to 94 s.", "BoltzTraP2, band interpolation and Boltzmann transport, 6 runs (8 atoms, 6 bands): from 16 s (56 irreducible k-points) to 96 s (2,168 irreducible k-points) on 4 vCPUs (AMD EPYC), summing to 3.2 min.", "Together these used 40 vCPU-minutes."]}}